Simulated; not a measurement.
{"formula": "In2AlSb3", "space_group": "I-4m2", "property": "point defect", "of": {"defect": "interstitial Sb"}, "method": {"name": "r²SCAN+rVV10 supercell at one k-point, searched from several starting structures in PBEsol, corrected for its size, and set against HSE06's band edges", "program": "VASP 6.6.1, with our DFT code for the band edges and the permittivity, and pydefect 0.10.1 for the correction", "known_error": "This sort of defect wasn't checked systematically, but donors' levels deeper than 0.1 eV were 0.4 eV from measured ones on average, and anion vacancies' 0.6 eV, and localised holes were up to 0.8 eV too deep; formation energies were 0.5 eV off for Schottky and Frenkel pairs, nearly all in halides, and a like calculation of neutral oxygen vacancies was 0.8 eV off."}, "notes": ["Charges from +3 to −3 were calculated, in a supercell of 54 atoms whose images lie 13.6 Å apart. There, at one mean-value k-point, away from Γ, VASP relaxed 23 defect structures with PBEsol, and then, with r²SCAN+rVV10, the best at each charge that the defect held. A relaxation stops, often at its first step in the second functional, once it is predicted to gain under 4 meV more in the first or 8 meV in the second, and that gain is counted. One that runs out of steps may have up to 50 meV left. The size correction (after Kumagai and Oba) uses a static permittivity of 14.4 to 14.7 by axis.", "The remaining notes are on the crystal's structure and ground state.", "Without spin–orbit coupling, a narrow gap in r²SCAN+rVV10 of a compound of Sb, Te, Hg or Tl can be too wide as well as too narrow.", "With spin–orbit coupling a gap in r²SCAN+rVV10 is usually too narrow, so it needn't be nearer the real one than the gap without."], "caution": "Some of these results are doubtful; see the notes after them.", "values": {"host_band_gap_eV": 0.94, "stable_charges": [2, 1, 0, -1], "transition_levels": [{"charges": "+2/+1", "above_valence_band_eV": 0.05, "below_conduction_band_eV": 0.88}, {"charges": "+1/0", "above_valence_band_eV": null, "below_conduction_band_eV": null}, {"charges": "0/-1", "above_valence_band_eV": 0.75, "below_conduction_band_eV": 0.19, "kind": "hole localised at the defect"}], "formation_energy_with_fermi_level_at_valence_band_top_eV": {"+3": 2.42, "+2": 2.42, "+1": 2.47, "0": 2.66, "-1": 3.41, "-2": 5.11}, "formation_energy_with_fermi_level_in_mid_gap_eV": 2.66, "growth_for_these_energies": {"favours_the_defect": "most", "chemical_potentials_from_elements_at_0_K_eV": {"Sb": 0.0}, "in_equilibrium_with": ["the phases into which the crystal would decompose, in its place", "elemental Sb"]}, "opposite_growth": {"chemical_potentials_from_elements_at_0_K_eV": {"Sb": -0.4}, "in_equilibrium_with": ["the phases into which the crystal would decompose, in its place", "elemental In", "solid InAlSb₂ from Alexandria"], "adds_to_formation_energy_eV": 0.4}, "unpaired_electrons": {"+2": 1, "+1": 0, "0": 1, "-1": 0}}, "structure": {"cell": {"a": 4.519, "c": 19.214}, "sites": [["In", "4e", 0, 0, 0.3365], ["Al", "2a", 0, 0, 0], ["Sb", "2c", 0, 0.5, 0.25], ["Sb", "4f", 0, 0.5, 0.5762]], "relaxed_in": "r²SCAN+rVV10", "starting_structure": "a calculated one, made by putting other elements into a structure from the Materials Project or the Crystallography Open Database and relaxing it with the learned potential PET-OMat"}, "ground_state": {"method": "r²SCAN+rVV10", "program": "our DFT code", "energy_above_hull_meV_per_atom": 8, "magnetic_order": "none"}, "notes_on_the_results": {"notes": ["Aligned by the mean electrostatic potential, HSE06's valence-band top lies 0.15 eV below r²SCAN+rVV10's, and its conduction-band bottom 0.10 eV above r²SCAN+rVV10's, whose gap is 0.69 eV with the supercell's settings. These values leave out spin–orbit coupling, which narrows the ground state's gap by 0.21 eV. Unless it is said below, a deep level stays put while those edges move, so its depth changes by that edge's shift.", "The level (+1/0) isn't settled, since if the localised hole comes out too deep, it comes out too near the valence band. The crossing (+1/−1) doesn't depend on that, and lies 0.47 eV above the valence-band top. At the level (0/−1) the hole is localised on and around one Sb (one with 2 Al and 1 In neighbours). Its energy is taken from the orbital that it empties, in the distorted cell with that orbital filled, since r²SCAN would spread it out, and moves with the valence-band top from r²SCAN to HSE06. In our tests holes that spread this far over their neighbours came out 0.2 to 0.3 eV too deep in a cell of the usual size.", "At a charge of −1, it has 2 In at 2.68 to 2.95 Å, 1 Al at 2.71 Å and 2 Sb at 2.96 to 3.14 Å, and one Sb atom has moved 1.5 Å away from it. At a charge of +1, it has 2 In at 2.69 to 3.19 Å and 2 Sb at 2.78 to 2.93 Å, and one In atom has moved 0.9 Å away from it. At a charge of +2, with one unpaired electron and 45% of the atoms' spin on one Sb, it has 4 In at 2.98 to 3.08 Å and 6 Sb at 3.02 to 3.47 Å. At a charge of 0 the defect has the localised hole. 26% of its orbital is on one Sb, with 35% in all on three more Sb, up to 5.2 Å away. The first Sb's 2 bonds to Al, of 2.52 to 2.81 Å, lengthen by between 0.05 and 0.08 Å, and its bond to In, of 2.96 Å, lengthens by 0.05 Å.", "These energies put the crystal 8 meV per atom above its competing phases of other formulas, which is within the functional's error, so it is taken as level with them, which narrows the chemical potentials' range or fixes them.", "The following capture's numbers are only for information, and aren't settled, since the carrier is loosely trapped, and in GaN such a one's emission came out 0.8 eV too low. At a charge of 0 the defect can capture an electron from the conduction-band bottom, which frees 0.19 eV. The atoms then move, by 2.7 amu^½ Å in mass-weighted distance, and give 0.13 eV to phonons, so the emission peaks at 0.06 eV. Of that relaxation, 0.04 eV is the correction for the cell's size, mostly for the ions' polarisation beyond it. The motion and its forces are only those within the cell. By the forces that set off that motion, the phonons' mean energy is 25 meV, and so the Huang–Rhys factor is 5.1. That makes the band 0.13 eV wide at half its height in the cold, and 0.20 eV at 300 K. The two states' parabolas cross 0.01 eV up, which is the classical barrier to capture without light. Any error in HSE06's gap passes into these energies.", "That near the valence-band top, and at so high a charge, (+2/+1) may not lie in the gap at all, given the error of the correction for the cell's size.", "These numbers aren't settled, and are only for information. Counted from the valence-band top, the runs put the level (+1/0) at 0.19 eV.", "With the Fermi level at the valence-band top, the formation energy is 6.41 eV at a charge of −3. By these runs that charge is never stable, and in a larger cell the defect may not keep it.", "At a charge of +3, where it isn't stable, the last carriers may be the band's own, which only so small a cell holds near the defect. The level (+2/+1) lies inside r²SCAN's own valence band, and would leave the gap if it moved with that edge to HSE06's. The charges +1 and 0 are stable by 0.28 eV at most, which is within this method's error, so they may not all be stable. Each charge's spin was chosen in PBEsol, at a k-point that splits degenerate levels, so a higher one may be the true one. Only its likeliest places were calculated, so a lower one may have been missed. Only the nearest neighbours are listed, so longer bonds may be left out."]}, "run_times": {"this_property": ["Our DFT code, r²SCAN single point, 2 runs (6 atoms): 7 s (75 k-points) and 12 s (243 k-points) on 4 vCPUs (AMD EPYC).", "Our DFT code, r²SCAN single point with band energies, 3 runs (6 atoms, 147 k-points): from 7 s (bands at 4 k-points) to 18 s (bands at 65 k-points) on 4 vCPUs (AMD EPYC), summing to 33 s.", "Our DFT code, HSE06 single point (6 atoms, 72 k-points): 26 s on 16 vCPUs (AMD EPYC).", "Our DFT code, r²SCAN DFPT Γ-point phonons, permittivity and Born charges with their ground state (6 atoms, 243 k-points, further k-points of its own for the field's response): 49 s on 16 vCPUs (AMD EPYC).", "pydefect, finite-size charge corrections, 32 runs: 2 to 4 s each on 4 vCPUs, summing to 70 s.", "Its runs, timed or not, include those on the perfect crystal, and any on an element, but not those behind its hull of competing phases."]}}